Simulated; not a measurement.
{"formula": "GaCrWO6", "space_group": "P4_2nm", "property": "altermagnetism and spin splitting", "method": {"name": "r²SCAN+U (U = 1 eV on Cr and 3 eV on W)", "program": "dft", "known_error": "Its classing of a given order agreed with a second analysis for all 137 antiferromagnets in our tests, so it is as sure as the calculated order and structure."}, "notes": ["The values leave out spin–orbit coupling.", "The remaining notes are on the crystal's structure and ground state.", "In our tests on oxides, the gap in r²SCAN with a U missed measured ones by 0.5 eV on average, and was about as often too wide as too narrow.", "r²SCAN+U can choose the wrong magnetic order, or give one to a crystal that really has none."], "caution": "Some of these results are doubtful; see the notes after them.", "values": {"is_altermagnet": false, "largest_spin_moment_within_a_sphere_μB": 2.41, "best_other_order_less_best_altermagnet_meV_per_magnetic_atom": -0.4}, "structure": {"cell": {"a": 4.581, "c": 8.903}, "sites": [["Ga", "2a", 0, 0, 0], ["Cr", "2a", 0, 0, 0.3296], ["W", "2a", 0, 0, 0.6637], ["O", "4c", 0.1945, 0.1945, 0.8259], ["O", "4c", 0.1959, 0.1959, 0.5044], ["O", "4c", 0.2007, 0.2007, 0.1639]], "relaxed_in": "r²SCAN+U (U = 1 eV on Cr and 3 eV on W)", "starting_structure": "a calculated one from the Alexandria database"}, "ground_state": {"method": "r²SCAN+U", "program": "dft", "energy_above_hull_meV_per_atom": 17, "magnetic_order": "antiferromagnetic"}, "notes_on_the_results": {"notes": ["In the calculated order, spins are opposed in all of the Cr–Cr pairs at 4.58 Å and in half at 5.51 Å. The real crystal's pattern can be another.", "It isn't an altermagnet, since a translation takes one spin's atoms to the other's, which makes the two spins' bands the same at every k-point. Of the orders that were searched, the best altermagnet lies within 0.5 meV per Cr of it, which is too close to rank."]}}